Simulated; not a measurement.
{"formula": "CsPbF3", "space_group": "R3c", "property": "Bader charges", "method": {"name": "r²SCAN, with Bader's analysis of the density", "program": "our DFT code", "known_error": "In our tests on over 100 crystals, our DFT code's and VASP's mean charges of an element differed by 0.01 e in the median, and by about 0.3 e at most, in perchlorates, where our DFT code's match a calculation with all the electrons."}, "notes": ["A Bader charge is not an oxidation state: in a salt it's usually smaller, and in an alloy it also counts how the atoms share the space.", "Our own script averages the atoms' charges, and gives any maximum of the density on a bond between two like atoms of a non-metal or metalloid to those atoms.", "The values leave out spin–orbit coupling.", "The remaining notes are on the crystal's structure and ground state.", "Without spin–orbit coupling, the gap in r²SCAN of a halide of Tl or Pb is typically about 10% too narrow.", "With spin–orbit coupling a gap in r²SCAN is usually too narrow, so it needn't be nearer the real one than the gap without."], "structure": {"cell": {"a": 6.911, "c": 16.019}, "sites": [["Cs", "6a", 0, 0, 0], ["Pb", "6a", 0, 0, 0.2495], ["F", "18b", 0.04, 0.4622, 0.008]], "relaxed_in": "r²SCAN", "starting_structure": "a measured one from the Crystallography Open Database"}, "values": {"mean_charges_e": {"Cs": 0.91, "Pb": 1.56, "F": -0.82}, "mean_basin_volumes_Å3": {"Cs": 36.4, "Pb": 22.1, "F": 17.3}}, "ground_state": {"method": "r²SCAN", "program": "our DFT code", "energy_above_hull_meV_per_atom": 0, "magnetic_order": "none"}, "run_times": {"this_property": ["Our DFT code, r²SCAN single point with Bader charges (10 atoms, 6×6×6 k-mesh): 17 s on 4 vCPUs (AMD EPYC)."]}}